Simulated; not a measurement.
{"molecule": "InH2(NEt2)", "what": "The cross section and rate for the ionisation of (diethylamido)dihydridoindium by electrons, with its polarisability, in the gas", "formula": "C4H12InN", "ligands": {"NEt2": "diethylamido"}, "about": "Each species is calculated as one molecule in vacuum, in its lowest form found. Molecules are chosen to fill series, and some have never been made.", "series": ["The ions of MH2(NEt2), in the gas", "The ions of In(NEt2)X2, in the gas", "The ions of InH2X, in the gas"], "method": {"structure": "The lowest form found of the neutral, a singlet, from starts that the learned potential OrbMol-v2 proposed. It was relaxed in ωB97X-D3(BJ), in PySCF.", "cross_section": "The binary-encounter-Bethe (BEB) model of Kim and Rudd (Phys. Rev. A 50, 3954), a formula with no fitted constant, on the binding and kinetic energies of Hartree–Fock orbitals from PySCF 2.15.1. Those are in def2-TZVP. The level with the largest share (99%) of the orbital that ωB97X-D3(BJ)'s ion lacks is moved to ωB97M-V's vertical ionisation energy, as is any that lies above that, and the others keep Hartree–Fock's energies, which are often too deep. The rates depend strongly on those levels, so they're rougher than the peak. It's the total over all the ions that a collision gives, but leaves out excitation followed by autoionisation. Orbitals of like energies are listed together. Atoms beyond Ne have that basis uncontracted, and SBKJC core potentials, after Huo and Kim (Chem. Phys. Lett. 319, 576). Ionisation from those cores is left out.", "on_G₀W₀'s_levels": "The same sum, on ωB97X-D3(BJ)'s orbitals in that basis, with their binding energies from PySCF's G₀W₀ (density-fitted, by analytic continuation), and with no level moved. Each estimates a band of the photoelectron spectrum, without spin–orbit coupling, though beyond about 20 eV a real band often breaks up into satellites. Levels that DFT puts deeper than 40 eV only keep DFT's energies, and are marked so. A level's make-up is Löwdin's, in the free atoms' orbitals.", "dipole_and_polarisability": "ωB97M-V without its VV10 term, in PySCF, with all electrons in x2c-TZVPPall and diffuse functions. The polarisability is the electronic part alone, from the dipole in small static fields."}, "checks_against_measurements": ["On 13 measured peak cross sections of main-group molecules (etchants, CO2 and halides of Si, Ga, Ge and Sn), BEB on Hartree–Fock's levels is off by a mean of 1.54 Å² (20.6%), and it misses the limits that were set beforehand (20% in values, 50% in their differences, and 85% of those with the right sign). Its mean signed error is -9.8%, and its largest is 3.71 Å². Its differences between related molecules are 38% off, and 10 of the 11 that are clearly not zero have the right sign. On those 13, BEB on G₀W₀'s levels is off by 22.7%, and misses the limits too. On 7 more (alcohols, oxides of nitrogen and C2H2), which are too few to judge, the two are off by 12.5% and 20.6%, or 16.1% and 19.5% with a rough value for SiMe4.", "The rates, and the cross sections away from the peak, aren't checked.", "On 240 measured photoelectron bands up to 20 eV, of 50 small closed-shell molecules with no metal (matched in order), G₀W₀ is off by a mean of 0.24 eV (1.6%) and at most 1.0 eV, which passes the limit of 3% that was set beforehand. On 58 measured first bands of closed shells, many with heavy atoms, G₀W₀ is off by a mean of 0.15 eV (1.3%) and at most 0.5 eV, which passes the limit of 3% that was set beforehand. Radicals' aren't checked.", "On 16 measured polarisabilities (of hydrides, halides, three metallocenes and OsO4), ωB97M-V is off by a mean of 0.31 Å³ (3.6%), which passes the limit of 6% that was set beforehand, as do its trends. It had no case like this one, so this counts as unchecked."], "vertical_ionisation_energy_eV": {"ωB97M-V": 7.73, "PBE0-D3(BJ)": 7.59, "r²SCAN-D4": 7.57, "B2GP-PLYP-D3(BJ)": 7.75, "CCSD(T)": 7.85}, "Hartree–Fock_orbitals_[binding_eV,kinetic_eV,electrons]": [[8.9, 41.0, 2, "moved to the ionisation energy"], [11.0, 20.0, 2], [11.3, 37.2, 2], [12.7, 33.1, 2], [13.2, 32.2, 2], [13.6, 28.3, 2], [14.0, 28.6, 2], [14.3, 30.5, 2], [14.8, 25.9, 2], [15.3, 28.5, 2], [16.6, 27.9, 2], [17.1, 27.1, 4], [21.0, 37.5, 2], [22.8, 36.1, 2], [25.7, 45.9, 2], [27.4, 91.4, 2], [27.7, 118.3, 6], [27.9, 79.0, 2], [27.9, 105.4, 2], [32.0, 47.2, 2], [97.1, 89.6, 6], [144.3, 59.7, 2], [305.5, 435.9, 8], [422.3, 601.9, 2]], "BEB_cross_section_Å²": {"8 eV": 0.0545, "10 eV": 0.479, "12 eV": 1.07, "15 eV": 2.71, "20 eV": 6.54, "30 eV": 12.1, "50 eV": 16.8, "70 eV": 17.9, "100 eV": 17.5, "200 eV": 14.0, "500 eV": 8.38, "1000 eV": 5.13}, "its_peak": {"eV": 75, "Å²": 17.9}, "BEB_rate_coefficient_for_Maxwellian_electrons_m³_per_s": {"kT = 2 eV": {"value": 6.6e-16, "with_the_methods'_highest_and_lowest_ionisation_energies": [6.2e-16, 7.1e-16]}, "kT = 3 eV": {"value": 4.3e-15, "with_the_methods'_highest_and_lowest_ionisation_energies": [4.1e-15, 4.5e-15]}, "kT = 5 eV": {"value": 2.5e-14, "with_the_methods'_highest_and_lowest_ionisation_energies": [2.4e-14, 2.5e-14]}, "kT = 10 eV": {"value": 1.2e-13, "with_the_methods'_highest_and_lowest_ionisation_energies": [1.2e-13, 1.3e-13]}}, "on_G₀W₀'s_levels": {"G₀W₀_levels_[binding_eV,kinetic_eV,electrons,make-up]": [[8.0, 41.6, 2, "69% N 2p"], [10.5, 24.2, 2, "60% H 1s, 23% In 5p"], [10.6, 35.8, 2, "33% H 1s, 30% N 2p"], [12.0, 33.5, 2, "53% C 2p, 38% H 1s"], [12.5, 33.0, 2, "56% C 2p, 35% H 1s"], [13.1, 30.3, 4, "53% C 2p, 34% H 1s"], [13.4, 31.3, 2, "60% C 2p, 29% H 1s"], [14.0, 27.2, 2, "50% C 2p, 33% H 1s"], [14.3, 26.7, 2, "40% C 2p, 29% H 1s"], [15.4, 28.1, 2, "60% C 2p, 24% H 1s"], [15.8, 28.0, 4, "53% C 2p, 22% H 1s"], [18.8, 38.5, 2, "30% C 2p, 28% H 1s"], [20.4, 37.3, 2, "37% C 2s, 32% H 1s"], [22.6, 50.7, 2, "36% C 2s, 24% H 1s"], [24.2, 115.1, 10, "93% In 4d"], [24.3, 43.6, 2, "52% C 2s, 23% H 1s"], [27.2, 47.5, 2, "39% N 2s, 29% C 2s"], [84.9, 89.9, 6, "100% In 4p", "DFT's"], [128.0, 60.5, 2, "99% In 4s", "DFT's"], [279.6, 435.5, 8, "99% C 1s", "DFT's"], [391.5, 601.4, 2, "100% N 1s", "DFT's"]], "BEB_cross_section_Å²": {"10 eV": 0.38, "12 eV": 1.11, "15 eV": 3.21, "20 eV": 7.56, "30 eV": 13.7, "50 eV": 18.8, "70 eV": 19.8, "100 eV": 19.3, "200 eV": 15.4, "500 eV": 9.14, "1000 eV": 5.58}, "its_peak": {"eV": 73, "Å²": 19.8}, "BEB_rate_coefficient_for_Maxwellian_electrons_m³_per_s": {"kT = 2 eV": 6.7e-16, "kT = 3 eV": 4.7e-15, "kT = 5 eV": 2.8e-14, "kT = 10 eV": 1.4e-13}, "agreement": "Its first level, at 8.02 eV, is 4% above ωB97M-V's vertical ionisation energy. Its peak is 11% above that on Hartree–Fock's levels, and its rate at kT = 3 eV is 10% above theirs."}, "in_ωB97M-V": {"dipole_moment_D": 0.55, "mean_polarisability_Å³": 14.9}, "atoms_in_ωB97X-D3(BJ)_Å": "In 0.000 0.000 0.000; H -1.205 -0.817 0.894; H 0.479 -0.319 -1.619; C -0.252 1.528 2.892; C 0.912 2.106 2.104; N 1.048 1.535 0.776; C 2.108 2.146 -0.014; C 3.525 1.754 0.413; H -0.123 0.447 3.067; H -1.207 1.671 2.359; H -0.336 2.018 3.874; H 0.777 3.204 2.015; H 1.840 1.965 2.693; H 2.009 3.250 0.025; H 1.969 1.864 -1.072; H 4.277 2.241 -0.230; H 3.736 2.049 1.453; H 3.662 0.663 0.336", "run_times": ["ωB97X-D3(BJ) relaxations of a neutral species, with its vibrations, and its single points in four functionals and with spin–orbit coupling, and its ions at that structure, its Hartree–Fock orbitals and its dipole in small fields, in PySCF (18 atoms): 612 s on 8 vCPUs (AMD EPYC).", "ωB97X-D3(BJ) single points of a neutral and its cation, with the neutral's Hartree–Fock orbitals and G0W0 levels, in PySCF (18 atoms): 97 s on 8 vCPUs (AMD EPYC)."]}